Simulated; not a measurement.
{"formula": "Cs2Pu3O8(TeO3)2", "space_group": "P-1", "property": "magnetic ground state among collinear orders", "method": {"name": "r²SCAN", "program": "dft", "known_error": "On compounds of Ce, Yb and the actinides in our tests, it told rightly whether a magnet has a net moment or is an antiferromagnet in 29 of 41, and gave moments to 30 of 43 that have no magnetic order."}, "notes": ["The moments are spins alone, and a site's is that within a sphere whose radius is about 0.4 of its atom's shortest bond.", "A label such as Pu1 counts that element's sites, in the structure's order.", "The values with spin–orbit coupling rest on a further run, with no atom moved and the spins started along c. All the others leave it out. A small change in an actinide's spin doesn't show that the coupling matters little.", "A partly filled 5f shell has several states in r²SCAN, and a calculation can end in one that is up to 0.1 eV per atom above the lowest, with another gap and another ranking of the magnetic orders.", "The moments on plutonium are the spins alone, without the orbital moment, which opposes the spin and is usually as large or larger. The real moments on plutonium, and their order, may be quite different, or they may vanish.", "r²SCAN puts the filled 5f levels of plutonium too high and the empty ones too low, so the real gap may be much wider than r²SCAN's, as it was by 1.5 to 2 eV in our tests of three dioxides."], "caution": "Some of these results are doubtful; see the notes after them.", "values": {"magnetic_order": "ferrimagnetic", "kind_of_order_is_decided_in_this_method": false, "net_moment_μB_per_formula_unit": 2.0, "magnetisation_T": 0.057, "site_moments_μB": {"Pu1": 1.67, "Pu2": [1.66, -1.66], "O2": -0.1, "O6": [0.1, -0.1], "O7": [0.09, -0.09]}, "with_spin_orbit": {"sizes_of_spin_moments_μB": {"Pu": 1.53}, "net_spin_moment_μB_per_formula_unit": 1.88}, "without_it_on_the_same_k_points": {"sizes_of_spin_moments_μB": {"Pu": 1.65}, "net_spin_moment_μB_per_formula_unit": 2.0}}, "structure": {"cell": {"a": 6.944, "b": 7.544, "c": 8.581, "alpha": 109.52, "beta": 99.58, "gamma": 99.7}, "sites": [["Cs", "2i", 0.2919, 0.6393, 0.19], ["Pu", "1a", 0, 0, 0], ["Pu", "2i", 0.398, 0.8218, 0.7763], ["Te", "2i", 0.1417, 0.3149, 0.4603], ["O", "2i", 0.0274, 0.7516, 0.7574], ["O", "2i", 0.049, 0.1774, 0.9076], ["O", "2i", 0.2079, 0.5817, 0.5075], ["O", "2i", 0.3176, 0.9865, 0.03], ["O", "2i", 0.3586, 0.2467, 0.3754], ["O", "2i", 0.3629, 0.0026, 0.6931], ["O", "2i", 0.4195, 0.6306, 0.8507]], "relaxed_in": "r²SCAN", "starting_structure": "a guess, made by putting other elements into another crystal's structure, and relaxing or resizing it with learned potentials"}, "ground_state": {"method": "r²SCAN", "program": "dft", "energy_above_hull_meV_per_atom": 28}, "notes_on_the_results": {"notes": ["By their coarse meshes of k-points, the list's energies can be several meV off.", "The magnetic order is undecided, since the runs disagree on how the lowest states rank. One of them has opposed spins and no net moment, and the values are for another. Spins are opposed in all of the Pu2–Pu2 pairs at 3.74 Å and in half of the Pu1–Pu2 pairs at 3.80 Å.", "This is the lowest state found from 18 collinear starts. The list's distances and energies, per Pu, are from rougher runs with fewer k-points, on the structure relaxed from parallel spins. With the two compared states relaxed and with the full k-points, this state lies 2.1 meV per Pu below parallel spins. The order that is lowest in the list was relaxed too, and ended clearly higher. The list leaves out further states, from −0.7 up."]}}